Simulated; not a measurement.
{"formula": "NbTe2", "space_group": "P-6m2", "property": "orbital make-up of the electronic states", "method": {"name": "r²SCAN+rVV10, with Löwdin's projections of the states", "program": "our DFT code", "known_error": "In our tests on 61 crystals, our DFT code and VASP agreed within 0.05 eV on a centre and 1 point on a share nine times in ten, but another choice of orbitals often changes a share by 10 to 60% of itself, and typically moves a centre by 0.1 eV, or by 0.3 for an early metal's d and 0.7 for a metal's p."}, "notes": ["Our DFT code projects the states on free atoms' orbitals, made orthogonal by Löwdin's method, and our own script averages over energy, so counts and shares are approximate.", "A shell's centre is the mean energy of the middle 80% of its filled states, over all its element's atoms, and its marks are the means around their 10% and 90% points. Its count includes its share of the bonds, so a formally empty shell has one too.", "Energies are from the Fermi level, and states are counted down to −17 eV. A shell may have gaps between its marks, so its centre is a mean and needn't be a level. Weight in a distant band can pull a mark far out, and the centre too.", "Densities of states are of both spins, and are converged to about 5%, except beside narrow peaks and in dips. Those at the Fermi level are averaged over about 0.1 eV, so beside a steep edge they take in its tail.", "The rest of the states lies in shells that aren't named, such as most elements' outer s, or in no orbital, as between the atoms. Most metals' empty p shells aren't projected on, so their neighbours' counts and shares take in part of that weight.", "These states are calculated without spin–orbit coupling, which would split Te 5p.", "The remaining notes are on the crystal's structure and ground state.", "r²SCAN+rVV10 can give a metal moments that are too large, or that the real one lacks, and can choose the wrong order."], "caution": "The crystal's structure or ground state is in some doubt; see the notes after the results.", "values": {"filled_shells": {"Nb 4d": {"electrons_per_atom": 4.3, "centre_eV": -2.38, "lower_mark_eV": null, "upper_mark_eV": -0.6}, "Te 5s": {"electrons_per_atom": 1.8, "centre_eV": -11.18, "lower_mark_eV": -12.1, "upper_mark_eV": -7.5}, "Te 5p": {"electrons_per_atom": 4.2, "centre_eV": -2.82, "lower_mark_eV": -4.8, "upper_mark_eV": -1.0}}, "states_at_the_fermi_level_per_eV_per_atom": 0.43, "mean_states_per_eV_per_atom_in_ranges_from_the_fermi_level": {"−1.5 to 0 eV": 0.76, "−0.3 to 0 eV": 0.28, "0 to 0.3 eV": 0.61, "0 to 1.5 eV": 0.31}, "shares_at_the_fermi_level_percent": {"Nb 4d": 65, "Te 5p": 27, "Te 5s": 2, "the rest": 5}, "states_at_the_fermi_level_per_eV_per_atom_of_its_element": {"Nb 4d": 0.84, "Te 5s": 0.01, "Te 5p": 0.18}}, "structure": {"cell": {"a": 3.709, "c": 27.707}, "sites": [["Nb", "1a", 0, 0, 0], ["Nb", "1d", "1/3", "2/3", 0.5], ["Nb", "2g", 0, 0, 0.249], ["Te", "2g", 0, 0, 0.4343], ["Te", "2h", "1/3", "2/3", 0.0656], ["Te", "2i", "2/3", "1/3", 0.1838], ["Te", "2i", "2/3", "1/3", 0.315]], "relaxed_in": "r²SCAN+rVV10", "starting_structure": "a calculated one from the Open Quantum Materials Database"}, "ground_state": {"method": "r²SCAN+rVV10", "program": "our DFT code", "energy_above_hull_meV_per_atom": 0, "magnetic_order": "ferrimagnetic", "kind_of_order_is_decided_in_this_method": false}, "notes_on_the_results": {"notes": ["Part of Nb 4d lies far down, among the s bands, which pull its lower mark down to −6.7 eV, so that isn't given as a value.", "Within 1.5 eV of the Fermi level the density of states, per eV and atom and averaged over about 0.1 eV, is highest (1.26) at −1.35 eV. Within 1.5 eV of the Fermi level it is lowest (0.061) at +0.90 eV.", "The remaining notes are on the crystal's structure and ground state.", "The magnetic order is undecided, since the lowest states are too close to rank with confidence.", "Spin–orbit coupling takes the ground state's density of states at the Fermi level from 0.43 to 0.51 per eV per atom."]}, "run_times": {"this_property": ["Our DFT code, r²SCAN+rVV10 single point with density of states (12 atoms, 363 k-points, 1,200-point k-mesh for the density of states, spin-polarised): 3.2 min on 16 vCPUs (Intel Xeon)."]}}